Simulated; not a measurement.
{"formula": "Cs4AsF", "space_group": "C2/c", "property": "effective masses", "method": {"name": "r²SCAN+rVV10 without spin–orbit coupling or phonons, as the bare bands' conductivity masses, averaged over each edge's carriers at 300 K", "program": "The DFT code and BoltzTraP2 26.3.1"}, "notes": ["A carrier's mass is the harmonic mean over directions.", "The distance to the next band is the least at one k-point, among the states within 0.1 eV of the edge.", "Coordinates of k are in the reciprocal axes of the conventional cell."], "caution": "Some of these results are doubtful; see the notes after them.", "values": {"electron_mass_mₑ": 0.23, "electron_masses_by_direction_mₑ": {"along a": 0.21, "along b": 0.23, "normal to the ab plane": 0.27}, "electron_density_of_states_mass_mₑ": 0.22, "effective_density_of_conduction_states_at_300_K_per_cm3": 2.6e+18, "conduction_bottom_at": "Γ", "distance_to_the_next_conduction_band_eV": 1.1, "hole_mass_mₑ": 3.4, "hole_masses_by_direction_mₑ": {"at 17° from a": 2.4, "at 17° from the normal to the ab plane": 2.7, "along b": 9.2}, "hole_density_of_states_mass_mₑ": 4.2, "effective_density_of_valence_states_at_300_K_per_cm3": 2.2e+20, "valence_top_at": "near k = (0, 0.5, 0)", "distance_to_the_next_valence_band_eV": 0.0}, "structure": {"cell": {"a": 10.111, "b": 17.246, "c": 7.675, "beta": 128}, "sites": [["Cs", "8f", 0.1268, 0.2027, 0.1267], ["Cs", "8f", 0.2524, 0.4744, 0.2745], ["As", "4e", 0, 0.6326, 0.25], ["F", "4e", 0, 0.0706, 0.25]], "relaxed_in": "r²SCAN+rVV10", "starting_structure": "a calculated one from the Alexandria database"}, "ground_state": {"method": "r²SCAN+rVV10", "program": "dft", "energy_above_hull_meV_per_atom": 72, "magnetic_order": "none"}, "notes_on_the_results": {"notes": ["The gap of these bands, 0.12 eV, is well under HSE06's with spin–orbit coupling, 0.40, so a light band's mass is probably too light.", "The remaining notes are on the crystal's structure and ground state.", "In r²SCAN+rVV10, a gap as narrow as this crystal's is often half the real one, or less."], "on_the_method": {"known_error": "We have no test on bands as narrow as its holes', whose masses depend strongly on the functional, and whose real carriers often hop as small polarons."}}, "run_times": {"this_property": ["r²SCAN+rVV10 single point with band energies, 6 runs (12 atoms, 45 k-points): from 17 s (bands at 39 k-points) to 44 s (bands at 320 k-points) on 16 vCPUs, summing to 3.0 min.", "r²SCAN+rVV10 single point with band energies (12 atoms, 45 k-points, bands at 1 k-point): 27 s on 4 vCPUs (Intel Xeon).", "BoltzTraP2, band interpolation and Boltzmann transport (12 atoms, 7 bands, 524 irreducible k-points): 16 s on 4 vCPUs (AMD EPYC).", "Together these used 51 vCPU-minutes."]}}